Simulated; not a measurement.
{"formula": "C8H6Cl2Cu2N4", "space_group": "P2_1/c", "property": "Bader charges", "method": {"name": "r²SCAN+rVV10, with Bader's analysis of the density", "program": "our DFT code", "known_error": "In our tests on over 100 crystals, our DFT code's and VASP's mean charges of an element differed by 0.01 e in the median, and by about 0.3 e at most, in perchlorates, where our DFT code's match a calculation with all the electrons."}, "notes": ["Sites are numbered by element in the order of the structure's list, and are given only where an element's atoms differ by 0.05 e or more.", "A Bader charge is not an oxidation state: in a salt it's usually smaller, and in an alloy it also counts how the atoms share the space.", "Our own script averages the atoms' charges, and gives any maximum of the density on a bond between two like atoms of a non-metal or metalloid to those atoms.", "The remaining notes are on the crystal's structure and ground state.", "r²SCAN binds monovalent Cu in halides too weakly against divalent Cu and the metal, by 0.3 to 0.5 eV for each Cu atom in our tests against measurement. So it makes the real CuCl, CuBr and CuI unstable, and halides with less Cu too stable.", "r²SCAN+rVV10 puts Cu's and Ag's filled d levels too high, so such a compound's gap is typically 0.6 to 1.1 eV too narrow, and can close."], "values": {"mean_charges_e": {"Cu": 0.78, "C": 0.28, "N": -0.76, "H": 0.11, "Cl": -0.69}, "charges_of_unlike_sites_e": {"C1": 0.52, "C2": 0.56, "C3": 0.0, "C4": 0.03}, "mean_basin_volumes_Å3": {"Cu": 13.7, "C": 9.7, "N": 11.7, "H": 6.2, "Cl": 30.2}}, "structure": {"cell": {"a": 6.293, "b": 13.279, "c": 6.542, "beta": 114.44}, "sites": [["Cu", "4e", 0.0338, 0.2291, 0.218], ["C", "4e", 0.1991, 0.5452, 0.254], ["C", "4e", 0.3076, 0.6148, 0.9293], ["C", "4e", 0.3472, 0.0124, 0.6949], ["C", "4e", 0.415, 0.5249, 0.0317], ["N", "4e", 0.1095, 0.6334, 0.1572], ["N", "4e", 0.1573, 0.6654, 0.9852], ["H", "4e", 0.1472, 0.5206, 0.3847], ["H", "4e", 0.3411, 0.6498, 0.7958], ["H", "4e", 0.4053, 0.0839, 0.779], ["Cl", "4e", 0.2762, 0.1838, 0.0522]], "relaxed_in": "r²SCAN+rVV10", "starting_structure": "a measured one from the Crystallography Open Database"}, "ground_state": {"method": "r²SCAN+rVV10", "program": "our DFT code", "energy_above_hull_meV_per_atom": 297, "magnetic_order": "none"}, "notes_on_the_results": {"notes": ["The remaining notes are on the crystal's structure and ground state.", "Its volume ends 5% smaller than in the measured structure from which it began. The calculation leaves out thermal and zero-point expansion."]}, "run_times": {"this_property": ["Our DFT code, r²SCAN+rVV10 single point with Bader charges (44 atoms, 84 k-points): 37 s on 16 vCPUs (AMD EPYC)."]}}